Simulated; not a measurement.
{"title": "The residual resistivity of Al3Ir (space group P6_3/mmc) with Ir on sites of Al, 6.2 for each 100 of all its sites, which is 8% of its Al sites", "composition, at.%": {"Al": 68.8, "Ir": 31.2}, "the perfect crystal": "Al3Ir (space group P6_3/mmc), P6_3/mmc (194)", "series": ["The residual resistivity of Al3Ir (space group P6_3/mmc) with Ir on sites of Al", "The residual resistivity of Al3Ir (space group P6_3/mmc) with defects, about 6 for each 100 of all the crystal's sites", "The residual resistivity of aluminides with the other element on sites of Al, about 6 for each 100 of all the crystal's sites"], "method": "The Kubo–Greenwood formula, summed by our own script on the levels and velocities of plane-wave PAW DFT in VASP 6.6.1, in r²SCAN, PBEsol and LDA, all on structures that PBEsol relaxed at 400 eV on 2×2×2 k-points. Each method has one self-consistent run on each cell, on 8 other inequivalent k-points, at 400 eV, with a Gaussian smearing of 0.1 eV and the PBE PAW datasets Al and Ir. The runs have no spin, and no moments were tried. A periodic cell conducts perfectly by itself, so each one's conductivity, as a mean over directions, was summed with an added scattering rate η of 0.1 to 0.5 eV (a Lorentzian's half width), and fitted to 1/(ρ + aη) + cη. The result is the cells' mean ρ, and the extrapolation is our own. The atoms are at rest, so it leaves out phonons, as well as grain boundaries, surfaces, spin–orbit coupling and localisation beyond the cell.", "structures found by": "Three supercells of different shapes each had 144 Al and 48 Ir sites. In each, 12 random Al atoms were replaced by Ir. Each cell was shaken and relaxed on the learned potential PET-MAD, and PBEsol then relaxed its atoms and its cell. The disorder is frozen in, and wasn't annealed. We didn't calculate whether the crystal would hold so much, or would hold it in this form, so a real film may instead have other defects, clusters or a second phase.", "our tests": "We compared about 680 of our results with about 3 defects for each 100 sites, in PBEsol, with the dilute limit by another method and program, which they needn't match exactly. In hosts with ample carriers, about 530 defects with no spin gave a median of 0.99 times that limit, with four fifths between 0.78 and 1.22 times, and all between 0.3 and 2.5. Another 70 weak scatterers, whose limit is under 5 µΩ·cm, gave 0.8 to 2.3 times, and 34 that were run with spin 0.2 to 1.9. In semimetals and other hosts with few carriers, 46 gave 0.1 to 3.3 times. That leaves out the cases that we call unresolved and ten whose guests lay in another place, and no larger amount was compared. The functionals share these errors, so their spread is no bound on them.", "lab check": "This method narrowly passed its lab check on crystals. r²SCAN (or PBEsol, for three with moments) was off by a factor of 1.32 on average, where our limit for passing is 1.35, against the measured residual resistivities of 21 crystals with 2 to 26% of vacancies or solutes. It gave 0.6 to 1.3 times the measured value, but 3.5 times for one nitride whose perfect crystal is unstable. It put in the right order all ten pairs that differ only in amount, and whose measured values differ by over 20%. None had interstitials or exchanged atoms, and none was of NiAl, TiN, Ru, Mo, Rh or Ir.", "doubts": ["Some of these results are doubtful; see the notes after them."], "results": {"r²SCAN": {"the residual resistivity, in µΩ·cm": 182, "the same from each cell alone, µΩ·cm": [155, 224, 166], "the same from η of 0.2 to 0.6 eV, µΩ·cm": 183, "the same for the perfect crystal, which should give zero, µΩ·cm": 11.0, "states at the Fermi level, per eV and atom": 0.23, "the perfect crystal's states there": 0.22}, "PBEsol": {"the residual resistivity, in µΩ·cm": 170, "the same from each cell alone, µΩ·cm": [146, 210, 155], "the same from η of 0.2 to 0.6 eV, µΩ·cm": 172, "the same for the perfect crystal, which should give zero, µΩ·cm": 9.2, "states at the Fermi level, per eV and atom": 0.25, "the perfect crystal's states there": 0.25}, "LDA": {"the residual resistivity, in µΩ·cm": 168, "the same from each cell alone, µΩ·cm": [144, 208, 153], "the same from η of 0.2 to 0.6 eV, µΩ·cm": 170, "the same for the perfect crystal, which should give zero, µΩ·cm": 9.2, "states at the Fermi level, per eV and atom": 0.25, "the perfect crystal's states there": 0.25}}, "the methods' range, as % of their mean": 8, "the resistivity over the number of defects for each 100 of all the sites, µΩ·cm": {"r²SCAN": 29, "PBEsol": 27, "LDA": 27}, "each element's rough share of the states at the Fermi level within the atoms' spheres, in r²SCAN, %": {"Al": 17, "Ir": 82}, "the relaxed cells, in PBEsol": {"density, g/cm³": 8.57, "the perfect crystal's density, g/cm³": 7.44, "swelling over the perfect crystal with as many sites, % by volume (unsure by 0.5 points or more)": 0.0, "the largest principal strain of any cell against the perfect crystal, at equal volumes, % (unsure by up to 2 points)": 1.7, "rms move of the atoms from their sites, Å": 0.33, "shortest and typical distance from an atom of the first element to the nearest of the second, Å": {"Ir–Ir": [2.56, 2.9], "Ir–Al": [2.33, 2.44], "Al–Al": [2.54, 2.7]}}, "the first cell": {"vectors, Å": [[-6.292, 11.069, -0.008], [12.599, 7.388, 0.004], [-0.008, 0.005, -15.719]], "atoms, Å": [["Al", -6.22, 11.07, -5.97], ["Al", -6.1, 11.16, -2.69], ["Al", 0.18, 2.61, -3.37], ["Al", -3.81, 12.04, -6.97], ["Al", -0.16, 2.11, -0.59], ["Al", 6.28, 18.34, -14.32], ["Al", 0.0, 0.01, -10.31], ["Al", 2.26, 1.41, -14.94], ["Al", -4.39, 12.12, -12.14], ["Al", 0.09, 2.11, -8.46], ["Al", 10.35, 11.12, -5.64], ["Al", 10.4, 11.16, -2.28], ["Al", -2.56, 6.29, -3.32], ["Al", 0.05, 4.7, -7.29], ["Al", -0.12, 5.06, -4.54], ["Al", -2.01, 6.04, -0.55], ["Al", 10.47, 10.85, -13.92], ["Al", -1.88, 3.71, -9.9], ["Al", -2.11, 6.23, -11.14], ["Al", 0.17, 4.65, -15.09], ["Al", -0.16, 4.74, -12.34], ["Al", -1.98, 6.18, -8.46], ["Al", 8.35, 14.58, -5.61], ["Al", 8.2, 14.94, -1.21], ["Al", -4.28, 9.43, -3.51], ["Al", -2.17, 8.68, -7.22], ["Al", -1.91, 8.6, -4.58], ["Al", -4.32, 10.12, -0.63], ["Al", -4.12, 7.5, -13.7], ["Al", 8.38, 14.66, -9.68], ["Al", -4.17, 9.53, -11.18], ["Al", -2.2, 8.72, -15.13], ["Al", -1.82, 8.68, -12.37], ["Al", -4.25, 9.87, -8.54], ["Al", 2.04, 3.5, -5.67], ["Al", 2.07, 3.79, -1.58], ["Al", 2.15, 5.97, -3.34], ["Al", 4.04, 4.76, -7.35], ["Al", 4.42, 4.89, -4.65], ["Al", 2.02, 6.35, -0.62], ["Al", 2.19, 3.51, -13.09], ["Al", 2.07, 3.61, -9.88], ["Al", 2.1, 6.05, -11.26], ["Al", 3.96, 4.79, -15.17], ["Al", 4.37, 4.82, -12.4], ["Al", 2.07, 6.28, -8.52], ["Al", 0.08, 7.2, -6.17], ["Al", -0.1, 7.42, -2.16], ["Al", 0.24, 9.98, -3.44], ["Al", 2.14, 8.74, -7.28], ["Al", 2.13, 8.39, -4.62], ["Al", -0.31, 9.91, -0.84], ["Al", 0.0, 7.23, -13.99], ["Al", 0.09, 7.69, -10.12], ["Al", 2.03, 8.93, -15.23], ["Al", 1.92, 8.55, -12.4], ["Al", -0.17, 9.98, -8.62], ["Al", -2.25, 11.05, -2.84], ["Al", 3.75, 2.57, -3.44], ["Al", -0.12, 12.61, -4.56], ["Al", -1.96, 13.33, -0.74], ["Al", -1.96, 11.21, -13.38], ["Al", -2.0, 11.16, -10.38], ["Al", 0.07, 12.16, -15.04], ["Al", -0.13, 12.78, -12.21], ["Al", -1.95, 13.21, -8.52], ["Al", 0.22, 14.64, -6.57], ["Al", 6.21, 3.67, -2.17], ["Al", 6.49, 6.22, -3.31], ["Al", 8.42, 5.24, -7.48], ["Al", 2.07, 15.76, -4.64], ["Al", 6.22, 6.12, -0.63], ["Al", 6.35, 3.91, -14.1], ["Al", 6.13, 3.74, -9.94], ["Al", 6.34, 6.26, -11.23], ["Al", 8.58, 5.09, -15.18], ["Al", 2.18, 15.97, -12.45], ["Al", 6.15, 6.21, -8.55], ["Al", 4.23, 7.27, -6.05], ["Al", 4.24, 7.43, -2.09], ["Al", 4.1, 9.96, -3.34], ["Al", 6.4, 8.61, -7.25], ["Al", 6.21, 8.57, -4.55], ["Al", 4.38, 9.86, -0.66], ["Al", 4.1, 7.32, -13.84], ["Al", 4.15, 7.57, -10.02], ["Al", 3.86, 10.2, -11.23], ["Al", 6.35, 8.66, -15.07], ["Al", 6.16, 8.71, -12.37], ["Al", 4.36, 9.86, -8.51], ["Al", 2.12, 10.96, -5.71], ["Al", 2.1, 11.05, -1.72], ["Al", 2.1, 13.41, -3.14], ["Al", 4.13, 12.22, -7.12], ["Al", 4.3, 12.61, -4.39], ["Al", 2.0, 13.67, -0.6], ["Al", 1.88, 11.14, -13.03], ["Al", 2.07, 11.36, -8.93], ["Al", 2.22, 13.43, -10.99], ["Al", 3.82, 12.11, -14.95], ["Al", 8.4, 7.34, -5.73], ["Al", 8.57, 7.44, -1.44], ["Al", 8.44, 9.65, -3.4], ["Al", 10.42, 8.68, -7.19], ["Al", 10.62, 8.56, -4.64], ["Al", 8.53, 10.01, -0.53], ["Al", 8.49, 7.52, -13.69], ["Al", 8.48, 7.37, -9.88], ["Al", 8.53, 9.79, -11.18], ["Al", 10.9, 8.46, -12.37], ["Al", 8.45, 9.91, -8.52], ["Al", 6.32, 11.1, -5.63], ["Al", 6.45, 11.14, -2.27], ["Al", 6.67, 13.7, -3.27], ["Al", 8.4, 12.29, -7.08], ["Al", 6.14, 13.43, -0.4], ["Al", 6.05, 11.18, -13.54], ["Al", 6.37, 11.07, -10.0], ["Al", 5.96, 13.64, -11.18], ["Al", 8.34, 12.37, -14.88], ["Al", 8.35, 12.33, -12.26], ["Al", 6.28, 13.39, -8.47], ["Al", 4.0, 14.77, -6.4], ["Al", 4.22, 14.78, -1.9], ["Al", 10.32, 6.18, -3.31], ["Al", 6.43, 15.86, -7.28], ["Al", 6.0, 15.91, -4.71], ["Al", 4.71, 17.37, -0.56], ["Al", 4.25, 14.61, -13.79], ["Al", 4.04, 14.85, -9.58], ["Al", 6.21, 16.12, -12.52], ["Al", 10.76, 6.34, -8.56], ["Ir", -4.39, 12.0, -4.47], ["Ir", -0.18, 2.51, -5.97], ["Ir", 2.15, 1.39, -1.71], ["Ir", 0.08, 2.51, -11.05], ["Ir", 0.13, 2.35, -13.84], ["Ir", -4.14, 12.17, -9.49], ["Ir", -2.06, 6.16, -5.93], ["Ir", -0.01, 4.98, -1.97], ["Ir", -2.09, 6.0, -13.7], ["Ir", 0.08, 5.25, -9.8], ["Ir", -4.25, 9.59, -6.03], ["Ir", -2.27, 8.62, -2.0], ["Ir", -4.07, 9.98, -13.62], ["Ir", -2.18, 8.63, -9.79], ["Ir", 2.15, 5.97, -5.9], ["Ir", 4.18, 4.99, -2.03], ["Ir", 2.07, 5.95, -13.77], ["Ir", 4.09, 5.17, -9.84], ["Ir", 0.15, 9.52, -5.9], ["Ir", 2.1, 8.61, -2.05], ["Ir", 0.08, 10.09, -11.39], ["Ir", -0.07, 9.67, -14.11], ["Ir", 2.18, 8.94, -9.72], ["Ir", -1.91, 11.02, -5.46], ["Ir", 0.21, 12.03, -7.06], ["Ir", 4.28, 2.63, -5.97], ["Ir", -0.02, 12.24, -2.02], ["Ir", 3.9, 2.5, -11.25], ["Ir", -1.89, 13.63, -14.0], ["Ir", 0.08, 12.45, -9.77], ["Ir", 6.36, 6.08, -5.95], ["Ir", 8.33, 4.92, -1.99], ["Ir", 6.33, 6.3, -13.79], ["Ir", 8.19, 5.0, -9.99], ["Ir", 4.26, 9.71, -5.88], ["Ir", 6.38, 8.64, -1.96], ["Ir", 4.01, 9.73, -13.83], ["Ir", 6.36, 8.63, -9.82], ["Ir", 2.17, 13.37, -5.53], ["Ir", 4.21, 12.28, -1.83], ["Ir", 4.07, 12.36, -12.43], ["Ir", 2.09, 13.89, -8.22], ["Ir", 1.95, 13.58, -13.87], ["Ir", 4.31, 12.27, -9.61], ["Ir", 8.34, 9.72, -6.01], ["Ir", 10.62, 8.66, -2.23], ["Ir", 10.31, 8.52, -15.13], ["Ir", 8.16, 9.98, -13.63], ["Ir", 10.48, 8.69, -9.64], ["Ir", 8.34, 12.07, -4.36], ["Ir", 6.14, 13.55, -5.94], ["Ir", 8.39, 12.51, -1.59], ["Ir", 6.47, 13.58, -13.58], ["Ir", 8.52, 12.25, -9.72], ["Ir", 4.2, 17.22, -6.01], ["Ir", 6.2, 16.14, -2.29], ["Ir", 10.53, 6.23, -11.14], ["Ir", 6.56, 15.92, -15.22], ["Ir", 4.14, 17.04, -13.77], ["Ir", 6.31, 15.9, -9.78]]}, "notes_on_the_results": {"doubts": ["Even with no defects, the shaken crystal's atoms ended 0.17 Å (rms) from the sites that another functional gave, so the host is unstable, or its structure depends on the functional. Its own distortion is in these values and in the perfect crystal's.", "In the relaxation up to 9 of a cell's atoms on sites moved by over 0.6 Å, so many of its defects may have changed their form, and the name says only how they began."]}, "run_times": ["relaxations with the learned potential PET-MAD, and not DFT, 4 runs (192 atoms): 33 to 1,083 s each on 4 vCPUs (AMD EPYC, Intel Xeon).", "PBEsol relaxation, in VASP, 5 runs (192 atoms): 527 to 2,635 s each on 32 vCPUs (AMD EPYC, Intel Xeon).", "r²SCAN single point with optical matrix elements, in VASP, 6 runs (192 atoms): 739 to 2,359 s each on 32 vCPUs (AMD EPYC, Intel Xeon).", "PBEsol single point with optical matrix elements, in VASP, 6 runs (192 atoms): 600 to 1,821 s each on 32 vCPUs (AMD EPYC, Intel Xeon).", "LDA single point with optical matrix elements, in VASP, 6 runs (192 atoms): 630 to 1,353 s each on 32 vCPUs (AMD EPYC)."]}